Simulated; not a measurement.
{"material": "amorphous In₆₂Zn₂₀Sn₁₈ oxide", "family": "amorphous oxide semiconductors", "design": {"base": "In", "second": "Zn", "second_percent": 20, "third": "Sn", "third_percent": 18, "fourth": null, "fourth_percent": 0}, "nominal_atomic_percent": {"In": 24.9, "O": 59.84, "Sn": 7.23, "Zn": 8.03}, "method": "One cell of this glass, which learned potentials quenched from the melt and DFT then relaxed. One cell's values scatter about the glass's. Springs kept the hot anions from pairing. So fast a quench leaves more disorder than a real glass has, and the composition may really crystallise or unmix. VASP then calculated the cells in r²SCAN+rVV10 at one k-point, without spin. A cell counts as relaxed if no force is over 0.15 eV/Å. A learned potential proposes how the ions follow a strain or a field, and directions in which it slides are pinned. That can leave one cell's modulus a fifth too high. The moduli are Voigt's averages, an upper bound. Neighbours are counted within 1.32 times the cation's usual distance to its three nearest anions, and their means are over the cations. The mean bond length averages each kind of bond's median. The formation energy is from the elements' crystals and molecules, whose runs had their own cutoff and k-meshes, with no correction. The electrons' responses are plain r²SCAN's. ε∞ is from our DFT code, by perturbation theory on a 3×3×3 mesh, with the cells as VASP had relaxed them. The ions' part of κ is VASP's, with Born charges from a finite field at one k-point. The spectrum is VASP's, of independent electrons on a 3×3×3 mesh, with the empty bands raised by HSE06's shift. Tauc's line is fitted where α is 30,000 to 200,000 per cm, and no gap is given where it ends well below the cells' lowest transitions. The index is at 633 nm, from our DFT code's ε∞, with that spectrum's dispersion.", "check_against_measurements": {"summary": "Against measurements on dense films and bulk glasses of oxides and oxynitrides, this method's mean error, and its root-mean-square error in a change, were: density 1% low and 5% (45 cases); Young's modulus 18% low and 21% (29 cases); index 1% high and 3% (34 cases); dielectric constant κ 3% low and 37% (76 cases); Tauc gap 13% low and 23% (31 cases, and 1 with no value). Over amorphous materials of all sorts, they were 1% high and 2% for 50 bond lengths, and 1% high and 13% for 53 coordination numbers. No formation energy or thermal conductivity was compared. Those cases had ε∞ from VASP's finite field at one k-point, so the index and κ with our DFT code's ε∞ haven't been compared with measurements.", "properties": {"density": {"bar": "met", "least_change_taken_as_resolved": "12%"}, "Young's modulus": {"bar": "missed, with an error in a change of 21% (23% among films), against a bar of 11% and 64% for predicting no change", "least_change_taken_as_resolved": "26%"}, "refractive index": {"bar": "missed, with an error in a change of 4.1% among films, against a bar of 3.5% and 19% for predicting no change", "least_change_taken_as_resolved": "7%"}, "dielectric constant κ": {"bar": "missed, with an error in a change of 37% (45% among films), against a bar of 15% and 90% for predicting no change", "least_change_taken_as_resolved": "57%"}, "mean bond length": {"bar": "missed, with an error in a change of 2.7% among films, against a bar of 2% and 22% for predicting no change", "least_change_taken_as_resolved": "4%"}, "mean coordination number": {"bar": "missed, with an error in a change of 13% (15% among films), against a bar of 10% and 69% for predicting no change", "least_change_taken_as_resolved": "17%"}}}, "atoms_in_the_cell": {"In": 24, "O": 58, "Sn": 7, "Zn": 8}, "density_g_per_cm3": 6.566, "youngs_modulus_gpa": 93.334, "mean_coordination": 5.282, "mean_bond_length_angstrom": 2.112, "formation_energy_ev_per_atom": -1.736, "static_dielectric_constant": 17.041, "refractive_index": 2.189, "bulk_modulus_gpa": 103.211, "shear_modulus_gpa": 34.586, "electronic_dielectric_constant": 4.449, "hse06_gap_between_levels_at_gamma_ev": 1.948, "failures": [], "structure_from_the_learned_potential": {"cubic_cell_side_angstrom": 10.865, "positions_angstrom": {"In": [[2.623, 0.956, 7.701], [6.085, 9.137, 0.506], [7.417, 5.436, 0.431], [5.178, 3.676, 8.856], [9.088, 3.774, 8.344], [7.655, 2.002, 0.562], [4.16, 5.785, 0.228], [0.84, 5.694, 2.162], [1.802, 0.847, 4.635], [0.343, 8.045, 4.945], [7.057, 0.287, 3.296], [2.302, 6.336, 7.912], [7.887, 9.257, 5.936], [3.219, 8.827, 9.929], [8.656, 6.044, 4.197], [9.758, 1.063, 5.986], [1.916, 3.566, 9.728], [0.495, 4.274, 5.491], [3.052, 9.82, 2.198], [5.99, 3.73, 2.974], [6.05, 6.622, 7.83], [8.547, 8.901, 9.246], [6.96, 3.882, 6.105], [3.545, 8.927, 6.576]], "O": [[9.855, 8.73, 6.49], [0.787, 4.551, 0.375], [7.194, 8.351, 7.781], [4.376, 7.553, 5.251], [2.92, 5.853, 1.867], [1.169, 1.712, 9.163], [9.026, 1.868, 9.758], [6.156, 10.216, 4.912], [10.482, 9.883, 9.419], [7.082, 9.255, 2.356], [9.825, 9.702, 1.263], [4.314, 8.283, 2.747], [6.069, 5.439, 9.61], [1.616, 8.031, 6.648], [2.343, 5.232, 6.161], [5.378, 2.59, 5.224], [7.807, 6.37, 2.28], [3.54, 2.801, 7.714], [10.693, 1.657, 4.029], [9.785, 3.1, 6.484], [7.264, 7.431, 5.038], [7.34, 10.482, 10.107], [8.878, 10.623, 4.452], [0.541, 4.774, 8.459], [7.711, 4.071, 4.224], [0.996, 9.893, 3.66], [7.75, 7.81, 0.035], [5.183, 0.317, 7.749], [8.656, 1.215, 2.252], [8.03, 3.709, 1.582], [9.888, 7.335, 8.891], [0.763, 0.369, 6.576], [5.985, 1.725, 2.147], [4.449, 4.823, 4.109], [7.935, 5.395, 7.256], [2.495, 9.894, 8.35], [5.223, 4.806, 6.946], [9.02, 4.881, 10.057], [2.105, 2.843, 5.191], [1.584, 6.847, 3.794], [7.128, 2.794, 7.886], [3.406, 4.957, 9.336], [5.576, 4.742, 1.258], [1.63, 7.204, 9.78], [0.285, 1.25, 1.236], [10.47, 7.02, 0.926], [3.355, 0.012, 5.804], [1.905, 9.67, 0.502], [8.271, 0.163, 7.252], [9.708, 7.826, 3.534], [2.963, 0.911, 2.869], [4.463, 10.414, 0.561], [10.55, 4.525, 3.455], [3.217, 2.668, 0.291], [10.249, 6.063, 5.641], [4.71, 7.735, 10.781], [5.989, 2.067, 10.087], [4.112, 7.57, 8.083]], "Sn": [[3.544, 6.599, 3.673], [10.265, 0.054, 2.825], [8.754, 8.062, 1.827], [10.657, 0.807, 10.232], [6.88, 0.857, 8.557], [10.755, 5.936, 10.028], [3.761, 3.827, 5.822]], "Zn": [[0.396, 8.651, 0.12], [4.661, 1.451, 0.629], [0.532, 9.445, 7.611], [2.062, 1.875, 1.509], [9.347, 3.124, 2.92], [5.174, 0.76, 5.853], [9.32, 6.804, 7.147], [5.852, 8.338, 4.055]]}}, "structure_relaxed_by_dft": {"cubic_cell_side_angstrom": 10.841, "positions_angstrom": {"In": [[2.6, 0.955, 7.672], [6.07, 9.112, 0.513], [7.4, 5.426, 0.429], [5.163, 3.667, 8.838], [9.075, 3.755, 8.333], [7.632, 1.98, 0.547], [4.147, 5.765, 0.222], [0.838, 5.674, 2.16], [1.8, 0.843, 4.621], [0.345, 8.039, 4.941], [7.031, 0.287, 3.292], [2.296, 6.325, 7.889], [7.869, 9.23, 5.921], [3.212, 8.811, 9.913], [8.65, 6.019, 4.193], [9.728, 1.059, 5.979], [1.914, 3.562, 9.697], [0.497, 4.263, 5.478], [3.022, 9.809, 2.195], [5.972, 3.706, 2.967], [6.043, 6.608, 7.802], [8.526, 8.898, 9.223], [6.965, 3.87, 6.09], [3.554, 8.91, 6.566]], "O": [[9.832, 8.718, 6.484], [0.787, 4.53, 0.374], [7.156, 8.355, 7.773], [4.375, 7.526, 5.238], [2.909, 5.839, 1.858], [1.185, 1.699, 9.156], [9.033, 1.879, 9.733], [6.139, 10.177, 4.906], [10.453, 9.873, 9.396], [7.063, 9.227, 2.366], [9.793, 9.686, 1.25], [4.293, 8.27, 2.731], [6.064, 5.423, 9.583], [1.623, 8.018, 6.632], [2.342, 5.22, 6.14], [5.385, 2.578, 5.19], [7.788, 6.349, 2.287], [3.542, 2.784, 7.68], [10.677, 1.657, 4.023], [9.763, 3.09, 6.47], [7.248, 7.393, 5.045], [7.326, 10.484, 10.109], [8.855, 10.602, 4.448], [0.533, 4.762, 8.429], [7.708, 4.038, 4.203], [1.009, 9.867, 3.635], [7.732, 7.797, 0.033], [5.154, 0.288, 7.73], [8.63, 1.202, 2.238], [8.005, 3.693, 1.562], [9.871, 7.335, 8.881], [0.759, 0.37, 6.561], [5.961, 1.706, 2.137], [4.425, 4.8, 4.084], [7.926, 5.381, 7.247], [2.493, 9.879, 8.34], [5.222, 4.792, 6.918], [9.0, 4.881, 10.031], [2.107, 2.837, 5.169], [1.573, 6.83, 3.791], [7.114, 2.775, 7.863], [3.398, 4.951, 9.294], [5.561, 4.749, 1.274], [1.626, 7.187, 9.765], [0.301, 1.251, 1.254], [10.438, 6.997, 0.938], [3.348, 0.007, 5.781], [1.885, 9.647, 0.5], [8.244, 0.156, 7.243], [9.674, 7.831, 3.545], [2.969, 0.932, 2.86], [4.443, 10.38, 0.556], [10.515, 4.52, 3.452], [3.224, 2.709, 0.297], [10.242, 6.052, 5.635], [4.707, 7.711, 10.747], [5.957, 2.061, 10.059], [4.113, 7.554, 8.065]], "Sn": [[3.531, 6.585, 3.661], [10.237, 0.052, 2.82], [8.736, 8.041, 1.825], [10.646, 0.806, 10.231], [6.845, 0.847, 8.535], [10.73, 5.924, 10.009], [3.761, 3.818, 5.8]], "Zn": [[0.383, 8.625, 0.103], [4.625, 1.443, 0.625], [0.537, 9.419, 7.613], [2.057, 1.945, 1.535], [9.315, 3.108, 2.917], [5.162, 0.756, 5.83], [9.311, 6.788, 7.139], [5.848, 8.303, 4.026]]}}, "run_times": ["r²SCAN response to a field in our DFT code, 4 runs (97 to 102 atoms): 30 to 36 s each on one H100."]}